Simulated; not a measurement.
{"material": "amorphous SiO₂/largely crystalline HfO₂ with an oxide layer of 75% Dy and 25% Ta", "family": "dipole layers between amorphous silica and largely crystalline hafnia", "design": {"dopant": "Dy", "codopant": "Ta", "share": 25}, "added_cations_1e14_per_cm2": {"Dy": 5.44, "Ta": 1.81}, "method": "Learned potentials made this structure. NEP89 quenched the two films, and PET-MAD relaxed them, and then, with every mass set to 25 u, melted the middle of the stack at 5000 K, held it at 3200 K for 4.5 ps, cooled it to 1400 K in 9 ps and then to 100 K, and relaxed it. r²SCAN in our DFT code at 500 eV (PAW, Γ point, dipole correction) then relaxed it for up to 12 steps, towards 0.12 eV/Å. Atoms tagged 0 stayed where the potentials put them, and those tagged 2 moved as one body. The undoped stacks' and crystalline oxides' values were calculated beforehand in our DFT code, with the same PAW files. A threshold shift is the vacuum step of a blank, which is the same stack with a layer of HfO₂, less this stack's. The learned potential is poor for open 4f shells, so it melted Y in place of Dy, and only the DFT relaxation tells the two apart. There Dy is trivalent, with its 4f electrons held in the core, so their levels are left out of the gap.", "check_against_measurements": "This method missed its check: for six elements, differences between mean shifts were 0.32 V off, where 0.25 was allowed and predicting no change gives 0.44. That supports a large change's direction, and not its size. The other quantities are unchecked. Measured with Dy alone, in other stacks: about −0.25 V from a 1 nm cap, of which an unknown share reached the interface (Van Elshocht et al., Journal of Vacuum Science and Technology B 27, 209, 2009).", "limits": "There is no silicon channel, gate metal or fixed charge, and the layer was put at the interface by hand. The potentials have no explicit long-range electrostatics. PET-MAD's energies favour large dipoles more than r²SCAN's do, so it probably exaggerates differences between layers. The slab's free faces can set its gap. The melt's height is fixed by an assumed volume for each oxide, which the added thickness mostly repeats.", "note": "This is one small glass. Its step scatters from glass to glass by 0.6 to 1.2 V, depending on the layer, so only the mean of many is a prediction. A state's shares are as our DFT code divides it among the atoms, and another division would give other shares.", "caution": "Some of these results are doubtful; see the notes after them.", "zero_of_the_shifts": "The blank only adds HfO₂ to HfO₂, which should shift nothing, yet its vacuum step lies 0.26 ± 0.05 V from that of the stack with no layer, for an unknown cause. So the zero of these shifts is unsure by about that much, and those from the blank were mostly more negative than the measured ones.", "threshold_shift_of_all_cells_V": {"mean": -0.302, "standard_error": 0.072, "cells": 127, "mean_from_the_stack_with_no_layer": -0.039}, "r2SCAN": {"vacuum_step_hafnia_less_silica_eV": -1.337, "slab_gap_eV": 4.169, "highest_filled_state_shares": {"O": 0.95, "Si": 0.0, "Hf": 0.05, "Ta": 0.0, "Dy": 0.0}, "lowest_empty_state_shares": {"O": 0.39, "Si": 0.0, "Hf": 0.17, "Ta": 0.42, "Dy": 0.03}, "threshold_shift_V": -0.091, "largest_force_left_eV_per_angstrom": 0.082, "dopants": {"Dy": {"effective_coordination_number": 5.89, "oxygen_bond_angstrom": 2.29, "share_of_its_oxygens_on_Si": 0.39, "share_of_its_oxygens_on_Hf": 0.61}, "Ta": {"effective_coordination_number": 4.38, "oxygen_bond_angstrom": 1.92, "share_of_its_oxygens_on_Si": 0.0, "share_of_its_oxygens_on_Hf": 0.9}}, "Si_O_Si_bridges": 43, "oxygens_on_one_Si": 10, "O_O_bonds": 0}, "structure_from_the_learned_potentials": {"cell_angstrom": [10.5, 10.5, 29.0], "elements": "O Si Si Si O O O Si O O O Si Si O Si O Si Si Si O Si O O Si O O O Si Si O O O O O Si O O Si O O Si O O O O Si O O Si O O O O Si O Si O O O Si Si O O Si O O O O O O O O O O O O O O O Hf O O O Hf O O O Hf O O Hf O Hf O O O O Hf O O O Hf O O Hf O O Hf Hf Hf O O O Hf O Hf O O O O O Hf Hf Hf Hf O O O Hf Hf O O Hf O O O Hf Hf Hf O Hf O O O Ta Ta Dy O O O Dy O O O O O O Dy O O O Dy Dy Dy O O", "tags": "0011110000011011100100011010011000111010011111001101010011111000110111101221211111121212122121112112222112212112212122121212211112221222112122211111111111111111111111", "positions_angstrom": [[3.377, 3.662, 5.78], [4.443, 4.417, 6.763], [7.223, 6.692, 8.892], [3.171, 1.732, 13.436], [7.719, 6.642, 12.955], [9.251, 5.517, 15.548], [4.053, 10.207, 8.228], [3.452, 9.07, 7.225], [10.32, 10.194, 5.593], [0.429, 7.787, 6.876], [9.6, 4.135, 7.091], [2.716, 6.667, 13.355], [4.015, 9.808, 9.884], [0.727, 4.237, 5.136], [6.188, 1.111, 10.219], [4.559, 8.521, 10.63], [0.738, 7.343, 11.281], [1.226, 7.245, 8.225], [0.24, 4.218, 8.21], [3.075, 2.294, 9.976], [5.361, 7.169, 6.708], [0.87, 9.965, 8.048], [9.397, 2.346, 5.102], [7.995, 9.44, 9.763], [0.643, 1.393, 9.908], [4.699, 8.564, 6.321], [6.726, 9.931, 13.406], [9.644, 3.925, 5.504], [10.428, 0.563, 8.723], [2.51, 10.196, 10.381], [9.246, 10.332, 9.438], [4.219, 6.012, 6.641], [7.773, 5.666, 7.735], [6.551, 6.678, 5.716], [2.063, 1.229, 10.63], [5.752, 2.483, 9.526], [10.128, 3.861, 9.646], [0.819, 9.331, 6.548], [2.208, 2.395, 14.558], [2.749, 7.837, 8.063], [1.814, 3.294, 5.982], [8.195, 7.974, 9.138], [2.273, 7.259, 11.908], [3.85, 7.617, 14.089], [6.043, 4.844, 12.74], [4.511, 4.304, 12.42], [6.019, 4.172, 6.371], [0.948, 5.666, 8.321], [7.71, 0.199, 12.385], [7.184, 1.422, 11.471], [9.992, 1.498, 7.47], [7.899, 9.363, 11.381], [1.41, 1.772, 5.572], [4.319, 3.26, 9.668], [2.364, 9.515, 6.097], [7.235, 5.285, 6.226], [3.449, 5.226, 13.171], [1.996, 1.457, 12.248], [0.788, 7.785, 9.708], [9.967, 4.382, 11.193], [7.274, 5.562, 11.833], [4.112, 3.984, 8.288], [5.928, 7.349, 8.236], [10.37, 1.303, 5.888], [6.856, 6.096, 10.358], [0.084, 3.41, 12.273], [1.483, 3.366, 7.58], [6.778, 10.423, 9.266], [4.839, 0.45, 10.825], [8.371, 4.432, 11.552], [4.383, 4.383, 10.82], [8.346, 4.826, 5.109], [2.031, 7.369, 16.891], [3.415, 5.226, 22.08], [10.414, 10.475, 22.077], [8.069, 2.524, 17.915], [6.913, 7.753, 21.89], [5.558, 3.592, 19.046], [2.678, 4.035, 18.916], [10.144, 7.705, 19.663], [7.649, 3.417, 15.531], [1.788, 1.464, 20.239], [10.374, 8.271, 12.247], [10.415, 3.752, 23.466], [1.24, 9.009, 19.252], [8.663, 2.458, 23.837], [7.602, 5.113, 17.807], [1.664, 1.088, 22.36], [3.445, 9.304, 17.909], [5.163, 7.71, 23.846], [3.415, 3.75, 23.463], [9.104, 0.42, 13.144], [5.166, 1.088, 22.36], [8.553, 6.711, 20.33], [10.384, 6.523, 18.104], [6.311, 0.712, 17.933], [3.413, 2.499, 21.876], [1.297, 9.546, 17.23], [5.112, 1.272, 20.281], [1.668, 4.898, 23.897], [3.414, 10.472, 22.074], [8.664, 6.344, 22.377], [1.663, 2.458, 23.831], [3.729, 6.621, 18.591], [0.367, 6.681, 15.893], [8.664, 10.155, 23.894], [10.415, 5.228, 22.084], [6.817, 1.964, 19.519], [10.413, 9.008, 23.472], [9.33, 4.018, 16.944], [4.298, 2.78, 12.893], [5.164, 2.457, 23.832], [10.407, 2.503, 21.879], [7.377, 8.991, 16.856], [5.165, 4.897, 23.896], [6.834, 7.945, 19.834], [10.405, 7.755, 21.891], [8.662, 7.712, 23.852], [6.241, 7.506, 17.901], [6.913, 2.501, 21.877], [3.495, 1.722, 17.915], [8.664, 1.091, 22.362], [4.294, 0.355, 16.684], [5.166, 6.34, 22.374], [6.916, 3.75, 23.465], [8.599, 1.216, 20.22], [5.106, 8.903, 20.077], [10.469, 3.483, 18.61], [3.286, 8.277, 19.7], [3.414, 9.006, 23.469], [6.916, 5.226, 22.082], [1.665, 10.153, 23.891], [10.429, 1.792, 19.535], [5.163, 10.153, 23.892], [1.662, 7.712, 23.844], [8.666, 4.899, 23.898], [1.852, 5.716, 18.381], [3.528, 2.482, 19.732], [6.914, 9.006, 23.472], [1.554, 6.632, 20.2], [1.664, 6.341, 22.374], [6.915, 10.473, 22.077], [3.412, 7.751, 21.889], [5.777, 6.195, 20.084], [5.876, 5.39, 18.312], [7.164, 1.746, 16.337], [8.818, 8.523, 13.632], [3.831, 0.321, 13.751], [0.102, 5.848, 11.286], [8.447, 8.805, 18.732], [4.759, 9.205, 12.752], [0.443, 0.796, 17.895], [5.487, 9.305, 16.108], [7.718, 7.708, 15.455], [5.419, 1.74, 15.7], [1.393, 6.507, 14.246], [10.413, 8.68, 15.949], [0.096, 1.981, 13.722], [10.181, 2.606, 15.796], [2.372, 0.22, 16.06], [5.257, 5.537, 16.457], [4.217, 7.543, 16.479], [1.686, 2.534, 16.738], [7.127, 5.563, 15.02], [8.066, 0.182, 15.889], [1.115, 4.787, 16.666]]}, "structure_after_r2SCAN": {"cell_angstrom": [10.5, 10.5, 29.0], "elements": "O Si Si Si O O O Si O O O Si Si O Si O Si Si Si O Si O O Si O O O Si Si O O O O O Si O O Si O O Si O O O O Si O O Si O O O O Si O Si O O O Si Si O O Si O O O O O O O O O O O O O O O Hf O O O Hf O O O Hf O O Hf O Hf O O O O Hf O O O Hf O O Hf O O Hf Hf Hf O O O Hf O Hf O O O O O Hf Hf Hf Hf O O O Hf Hf O O Hf O O O Hf Hf Hf O Hf O O O Ta Ta Dy O O O Dy O O O O O O Dy O O O Dy Dy Dy O O", "tags": "0011110000011011100100011010011000111010011111001101010011111000110111101221211111121212122121112112222112212112212122121212211112221222112122211111111111111111111111", "positions_angstrom": [[3.377, 3.662, 5.78], [4.443, 4.417, 6.763], [7.22, 6.666, 8.881], [3.293, 1.585, 13.392], [7.709, 6.642, 12.858], [9.205, 5.049, 15.181], [4.053, 10.207, 8.228], [3.452, 9.07, 7.225], [10.32, 10.194, 5.593], [0.429, 7.787, 6.876], [9.6, 4.135, 7.091], [2.718, 6.371, 13.029], [4.053, 9.732, 9.875], [0.727, 4.237, 5.136], [6.254, 0.952, 9.993], [4.59, 8.446, 10.636], [0.655, 7.32, 11.211], [1.226, 7.245, 8.225], [0.24, 4.218, 8.21], [3.134, 2.171, 9.832], [5.361, 7.169, 6.708], [0.87, 9.965, 8.048], [9.397, 2.346, 5.102], [8.046, 9.336, 9.698], [0.679, 1.346, 9.923], [4.699, 8.564, 6.321], [6.717, 10.115, 13.279], [9.644, 3.925, 5.504], [10.428, 0.563, 8.723], [2.548, 10.1, 10.368], [9.247, 10.325, 9.442], [4.219, 6.012, 6.641], [7.773, 5.666, 7.735], [6.551, 6.678, 5.716], [2.138, 1.146, 10.55], [5.774, 2.203, 9.124], [10.119, 3.81, 9.622], [0.819, 9.331, 6.548], [2.32, 2.209, 14.505], [2.749, 7.837, 8.063], [1.814, 3.294, 5.982], [8.277, 7.876, 9.099], [2.22, 7.035, 11.649], [3.828, 7.308, 13.8], [6.093, 4.775, 12.73], [4.67, 4.056, 12.323], [6.019, 4.172, 6.371], [0.948, 5.666, 8.321], [7.764, 0.185, 12.204], [7.295, 1.355, 11.177], [9.992, 1.498, 7.47], [7.871, 9.271, 11.311], [1.41, 1.772, 5.572], [4.434, 3.046, 9.501], [2.364, 9.515, 6.097], [7.235, 5.285, 6.226], [3.441, 4.942, 12.791], [2.16, 1.4, 12.169], [0.705, 7.823, 9.658], [9.938, 4.363, 11.151], [7.306, 5.523, 11.786], [4.112, 3.984, 8.288], [5.928, 7.349, 8.236], [10.37, 1.303, 5.888], [6.849, 6.034, 10.32], [0.188, 3.458, 12.204], [1.483, 3.366, 7.58], [6.793, 10.202, 9.106], [4.93, 0.38, 10.745], [8.35, 4.327, 11.542], [4.767, 3.997, 10.737], [8.346, 4.826, 5.109], [1.9, 6.842, 16.609], [3.295, 4.624, 21.677], [10.293, 9.873, 21.674], [7.973, 2.082, 17.549], [6.793, 7.151, 21.487], [5.438, 3.011, 18.616], [2.611, 3.426, 18.36], [10.013, 7.131, 19.28], [7.634, 2.966, 15.132], [1.687, 0.94, 19.844], [10.436, 8.26, 12.277], [10.294, 3.15, 23.063], [1.121, 8.449, 18.907], [8.542, 1.856, 23.434], [7.407, 4.664, 17.334], [1.544, 0.487, 21.956], [3.318, 8.81, 17.456], [5.043, 7.109, 23.442], [3.295, 3.148, 23.059], [9.17, 0.401, 12.934], [5.046, 0.486, 21.957], [8.432, 6.105, 19.929], [10.223, 5.955, 17.711], [6.456, 0.03, 17.58], [3.292, 1.897, 21.473], [1.183, 9.072, 16.891], [5.013, 0.699, 19.872], [1.548, 4.296, 23.493], [3.294, 9.87, 21.671], [8.544, 5.742, 21.974], [1.543, 1.856, 23.427], [3.624, 6.066, 18.238], [0.306, 6.206, 15.5], [8.544, 9.553, 23.49], [10.295, 4.626, 21.681], [6.728, 1.347, 19.089], [10.293, 8.406, 23.069], [9.271, 3.617, 16.637], [4.498, 2.573, 12.935], [5.044, 1.855, 23.429], [10.286, 1.901, 21.476], [7.164, 8.652, 16.662], [5.044, 4.295, 23.492], [6.708, 7.329, 19.449], [10.285, 7.153, 21.488], [8.541, 7.11, 23.449], [6.047, 7.041, 17.51], [6.793, 1.899, 21.474], [3.425, 1.078, 17.55], [8.543, 0.489, 21.959], [4.092, -0.107, 16.067], [5.046, 5.738, 21.97], [6.795, 3.148, 23.062], [8.492, 0.654, 19.833], [4.987, 8.326, 19.707], [10.402, 3.013, 18.308], [3.176, 7.752, 19.29], [3.294, 8.404, 23.066], [6.796, 4.624, 21.679], [1.545, 9.551, 23.488], [10.31, 1.306, 19.217], [5.043, 9.551, 23.488], [1.541, 7.11, 23.441], [8.546, 4.297, 23.494], [1.73, 5.162, 18.005], [3.459, 1.907, 19.32], [6.794, 8.404, 23.068], [1.403, 6.024, 19.814], [1.544, 5.739, 21.971], [6.795, 9.871, 21.674], [3.292, 7.149, 21.485], [5.654, 5.587, 19.684], [5.666, 4.808, 17.908], [7.237, 1.296, 15.917], [8.862, 8.54, 13.712], [3.877, 0.128, 13.782], [-0.13, 5.9, 11.164], [8.319, 8.255, 18.437], [4.915, 9.001, 12.746], [0.307, 0.28, 17.604], [5.324, 8.852, 15.597], [7.729, 7.379, 15.316], [5.428, 1.368, 15.596], [1.434, 6.088, 13.936], [10.386, 8.218, 15.537], [0.2, 1.868, 13.491], [10.097, 2.146, 15.562], [2.102, -0.203, 15.662], [5.07, 5.042, 16.079], [4.09, 7.059, 16.125], [1.585, 2.071, 16.579], [7.097, 5.297, 14.864], [8.105, -0.366, 15.537], [0.973, 4.296, 16.296]]}, "notes_on_the_results": {"known_limit": "Where our DFT code holds a lanthanide's 4f shell in the core, it uses pslibrary's PAW files with an added f projector. That projector was set by agreement with VASP, so a repeat in VASP isn't wholly independent. "}, "run_times": ["melt and quench of 2 cells with the learned potential PET-MAD, 64 runs (166 atoms): 2,088 to 6,981 s each on 4 vCPUs (AMD EPYC, Intel Xeon).", "r²SCAN relaxation in our DFT code, 127 runs (166 atoms): 126 to 1,321 s each on 16 vCPUs (AMD EPYC, Intel Xeon).", "HSE06 single point in our DFT code, 4 runs (166 atoms): 553 to 970 s each on 16 vCPUs (AMD EPYC, Intel Xeon)."]}